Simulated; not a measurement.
{"title": "SiH₂Cl₂(g) → SiH₂Cl* + Cl*, at the two atoms of one dimer (bare Si and bare As) on otherwise H-covered Si(001)-2×1", "sort": "dissociative adsorption", "process": "epitaxy on Si from the vapour, or its doping, pretreatment or contamination", "equation": "SiH₂Cl₂(g) → SiH₂Cl* + Cl*", "surface": "H-covered Si(001)-2×1: rows of dimers, eight to a cell. Each dangling bond bears H, except at the reacting site. The site is the two atoms of one dimer (Si and As), which are bare. What it costs to uncover a site isn't counted. In the equation, * marks a group on the surface.", "molecules": ["dichlorosilane"], "series": [{"series": "dissociative adsorption, as the site's atoms change (reaction: SiH₂Cl₂(g) → SiH₂Cl* + Cl*; crystal: Si; face: (001)-2×1; cover of the other sites: H; site: the two atoms of one dimer)", "what_changes": "the site's atoms", "here": "at the two atoms of one dimer (bare Si and bare As)"}, {"series": "dissociative adsorption, as the reaction changes (crystal: Si; face: (001)-2×1; cover of the other sites: H; at the two atoms of one dimer (bare Si and bare As))", "what_changes": "the reaction", "here": "SiH₂Cl₂(g) → SiH₂Cl* + Cl*"}], "method": {"slab": "The slab has 7 atomic layers, and was built at the bulk's r²SCAN+rVV10 lattice constants. Its lowest two layers are held, as is the underside's ending of H. The top's reconstruction and cover were chosen, and weren't tested against others. For this record DFT relaxed all but the 64 held atoms of the slab's 158 (Si₁₁₁AsH₄₆), in a periodic cell of 15.37 by 15.37 Å at 90° (2.36 nm²) that is 27.5 Å high.", "dft": "Plane-wave PAW DFT in our DFT code, with a cutoff of 510 eV (around which the plane waves fade out), the single k-point (0.25, 0.25), Gaussian smearing of 0.02 eV and a dipole correction. Each gas is one molecule in a box, at the same cutoff. Structures were converged on r²SCAN+rVV10's own forces, to 0.03 eV/Å unless a doubt says otherwise, by our optimiser, in which a learned potential only chooses the next point. Each energy is then a single point with a search for lower electronic states, magnetic ones included. The values in HSE06-D3(BJ), rev-vdW-DF2 and RPBE are such single points on r²SCAN+rVV10's structures, and not those methods' own minima or saddles. RPBE has no dispersion term, so can put a state that dispersion binds, as it does a large adsorbed molecule, far too high.", "search": "Paths were searched with the potential PET-MAD (PET-MAD-S 1.6, learned from r²SCAN without spin), with D3(BJ) added. From 2 choices of reacting atoms it relaxed 134 poses with the bonds half made, tried to climb from 21 of them to saddles, and drove the bonds from 10 other starts, and found 16 paths, repeats included. The choices were of these sorts: SiH₂Cl goes to the Si atom and Cl to the As atom; SiH₂Cl goes to the As atom and Cl to the Si atom. 3 of the lowest paths were then tried in DFT. The record gives one that runs downhill from the gas if there is one, and otherwise the lowest, preferring those without side reactions. Each saddle has a negative curvature in DFT, and was followed down on both sides. A lower path, or another reaction altogether, may exist. Any barrier between the gas and the path's start wasn't searched for in DFT.", "clusters": "A value “on a cluster” is the slab's in HSE06-D3(BJ), plus the named method's less HSE06-D3(BJ)'s on H14AsCl2Si9, which is cut from each structure around the reacting atoms, with H on its 12 cut bonds. A gas is its own cluster. Those runs are our DFT code's, all-electron and scalar-relativistic, with the functionals in x2c-TZVPPall with added diffuse functions, and with no counterpoise correction. Whatever the cluster leaves out, such as most of a molecule's binding by dispersion, stays the hybrid's. As a test of the cut, the change from r²SCAN+rVV10 to HSE06-D3(BJ) in the barrier differs by 0.03 eV between cluster and slab, or 4% of that value.", "zero_point_terms": "They are harmonic, from the vibrations of 11 atoms at and around the reacting bonds, with all the others held. Each is for r²SCAN+rVV10's own states, and needn't suit a method whose value is between others.", "warnings": "The optimiser's points go through the program's interface for dynamics, which can warn of a trajectory's energy whenever the search jumps to an unrelated structure. A real change of electronic state at a given structure shows against its single point, and is then listed as a doubt."}, "known_errors": ["This sort of step missed our check against measurements. Against 3 measured activation energies of hydrides' and HCl's sticking on Si(001) and Ge(001), with zero-point terms added and the lowest of our mechanisms for each, r²SCAN+rVV10 was off by 0.33 eV on average (98% of their mean size), and too low in each. On the same structures the error was 0.26 eV (77%) in HSE06-D3(BJ), 0.21 eV (62%) in rev-vdW-DF2, 0.19 eV (57%) in RPBE. An apparent activation energy of sticking is only a rough measure of the saddle's energy from the gas.", "In 94 random steps of this kind, a second search with two to four times the tries found a path more than 0.1 eV lower, or one with no barrier, in 6, where barriers averaged 1.0 eV. Six slower ones hadn't ended, and neither search can find a mechanism that wasn't among its routes.", "On our structures, mostly of non-metals, VASP's single points repeated 133 of r²SCAN+rVV10's barriers to 0.008 eV on average (1% of their mean size), and 159 reaction energies to 0.012 eV (1%). A finer k-mesh moved such values by under 0.01 eV on average (under 1%), and by 0.17 eV at most.", "Energies are electronic ones, extrapolated to no smearing, with no zero-point, thermal or entropy terms and no spin–orbit coupling. They hold for this slab and coverage, and the slab's size wasn't varied for this case."], "doubts": ["Some of these results are doubtful; see the notes after them."], "reacting_bonds": {"site_and_mechanism": "SiH₂Cl goes to the As atom and Cl to the Si atom", "bonds_to_form": ["Si159–As12", "Cl160–Si11"], "bonds_to_break": ["Si159–Cl160"]}, "outcome": "Two saddles were found on the path.", "values": [{"quantity": "barrier", "definition": "The energy of saddle 1 less that of the path's start. It's the path's largest rise from a minimum to a later saddle.", "eV": {"r²SCAN+rVV10": 0.66, "HSE06-D3(BJ)": 0.6, "rev-vdW-DF2": 0.63, "RPBE": 0.89, "ωB97M-V on a cluster": 0.74}, "agreement": "The slab's 3 methods with dispersion span 0.06 eV, or 9% of r²SCAN+rVV10's value.", "zero_point_term_to_add_eV": {"r²SCAN+rVV10": -0.01}}, {"quantity": "saddle's energy from the gas", "definition": "The energy of saddle 1 less that of the reactants apart. It's negative where the saddle lies below the gas's level.", "eV": {"r²SCAN+rVV10": 0.35, "HSE06-D3(BJ)": 0.13, "rev-vdW-DF2": 0.32, "RPBE": 1.17, "ωB97M-V on a cluster": 0.31}, "agreement": "The slab's 3 methods with dispersion agree on the sign, and span 0.22 eV, or 63% of r²SCAN+rVV10's value. RPBE, without dispersion, has the same sign as r²SCAN+rVV10.", "zero_point_term_to_add_eV": {"r²SCAN+rVV10": 0.01}}, {"quantity": "reverse barrier", "definition": "The energy of saddle 1 less that of the path's end. It's the largest such rise on the way back from the path's end.", "eV": {"r²SCAN+rVV10": 0.71, "HSE06-D3(BJ)": 0.72, "rev-vdW-DF2": 0.69, "RPBE": 0.73, "ωB97M-V on a cluster": null}, "agreement": "The slab's 3 methods with dispersion span 0.03 eV, or 4% of r²SCAN+rVV10's value.", "zero_point_term_to_add_eV": {"r²SCAN+rVV10": 0.0}}, {"quantity": "largest rise", "definition": "Each method's own largest rise from one state to a later one, between the reactants and the products, among the states that it calculated. In r²SCAN+rVV10 it's from the path's start to saddle 1.", "eV": {"r²SCAN+rVV10": 0.66, "HSE06-D3(BJ)": 0.6, "rev-vdW-DF2": 0.63, "RPBE": 1.17, "ωB97M-V on a cluster": 0.74}, "agreement": "The slab's 3 methods with dispersion span 0.06 eV, or 9% of r²SCAN+rVV10's value.", "zero_point_term_to_add_eV": {"r²SCAN+rVV10": -0.01}}, {"quantity": "adsorption energy", "definition": "The energy of the path's start less that of the reactants apart. It's negative where the gas binds, before it reacts. Only places near the reacting sites were searched.", "eV": {"r²SCAN+rVV10": -0.31, "HSE06-D3(BJ)": -0.47, "rev-vdW-DF2": -0.3, "RPBE": 0.27, "ωB97M-V on a cluster": -0.43}, "agreement": "The slab's 3 methods with dispersion agree on the sign, and span 0.17 eV, or 55% of r²SCAN+rVV10's value. RPBE, without dispersion, has the opposite sign to r²SCAN+rVV10.", "zero_point_term_to_add_eV": {"r²SCAN+rVV10": 0.02}}, {"quantity": "reaction energy", "definition": "The energy of the path's end less that of the reactants apart. It's negative where the step releases energy. The product is the minimum in which this path ends, and may not be the lowest.", "eV": {"r²SCAN+rVV10": -0.36, "HSE06-D3(BJ)": -0.59, "rev-vdW-DF2": -0.37, "RPBE": 0.43, "ωB97M-V on a cluster": null}, "agreement": "The slab's 3 methods with dispersion agree on the sign, and span 0.23 eV, or 64% of r²SCAN+rVV10's value. RPBE, without dispersion, has the opposite sign to r²SCAN+rVV10.", "zero_point_term_to_add_eV": {"r²SCAN+rVV10": 0.01}}], "rate_constants": {"about": "log₁₀ of rates in s⁻¹ over one saddle at one site, by harmonic transition-state theory. Each takes its method's energies, and r²SCAN+rVV10's quantum vibrations of the atoms that the zero-point terms cover, with those under 50 cm⁻¹ raised to that. The spread is that of the methods with dispersion. It isn't the whole error, since tunnelling, other paths, anharmonic motion and the other atoms' entropy are left out. None is given where a barrier is too low for the theory, or from a molecule that the method binds by under 3kT. They haven't been checked against measurements, and aren't rates of growth or etching.", "tables": [{"of": "From the gas over saddle 1. It's for a free site and an ideal gas at 1 Torr, and holds while adsorbed molecules mostly desorb again. None is given where they would mostly fill the site.", "rates": [{"celsius": 400, "log10_per_second": {"r²SCAN+rVV10": -2.0, "HSE06-D3(BJ)": -0.3, "rev-vdW-DF2": -1.8, "RPBE": -8.1, "ωB97M-V on a cluster": -1.7}, "spread_in_decades": 1.7}, {"celsius": 600, "log10_per_second": {"r²SCAN+rVV10": -1.2, "HSE06-D3(BJ)": 0.1, "rev-vdW-DF2": -1.0, "RPBE": -5.8, "ωB97M-V on a cluster": -0.9}, "spread_in_decades": 1.3}, {"celsius": 800, "log10_per_second": {"r²SCAN+rVV10": -0.6, "HSE06-D3(BJ)": 0.4, "rev-vdW-DF2": -0.5, "RPBE": -4.4, "ωB97M-V on a cluster": -0.4}, "spread_in_decades": 1.0}, {"celsius": 1000, "log10_per_second": {"r²SCAN+rVV10": -0.2, "HSE06-D3(BJ)": 0.7, "rev-vdW-DF2": -0.1, "RPBE": -3.4, "ωB97M-V on a cluster": -0.1}, "spread_in_decades": 0.9}]}, {"of": "From the path's start over saddle 1. The molecule can desorb instead, so this doesn't rank gases by how readily they react.", "rates": [{"celsius": 400, "log10_per_second": {"r²SCAN+rVV10": 7.0, "HSE06-D3(BJ)": 7.5, "rev-vdW-DF2": 7.3, "RPBE": null, "ωB97M-V on a cluster": 6.4}, "spread_in_decades": 1.1}, {"celsius": 600, "log10_per_second": {"r²SCAN+rVV10": 8.1, "HSE06-D3(BJ)": 8.5, "rev-vdW-DF2": 8.3, "RPBE": null, "ωB97M-V on a cluster": 7.7}, "spread_in_decades": 0.8}, {"celsius": 800, "log10_per_second": {"r²SCAN+rVV10": 8.8, "HSE06-D3(BJ)": 9.1, "rev-vdW-DF2": 9.0, "RPBE": null, "ωB97M-V on a cluster": 8.5}, "spread_in_decades": 0.6}, {"celsius": 1000, "log10_per_second": {"r²SCAN+rVV10": null, "HSE06-D3(BJ)": 9.6, "rev-vdW-DF2": null, "RPBE": null, "ωB97M-V on a cluster": 9.0}}]}, {"of": "Backwards from the path's end over saddle 1.", "rates": [{"celsius": 400, "log10_per_second": {"r²SCAN+rVV10": 6.7, "HSE06-D3(BJ)": 6.7, "rev-vdW-DF2": 6.9, "RPBE": 6.6}, "spread_in_decades": 0.2}, {"celsius": 600, "log10_per_second": {"r²SCAN+rVV10": 8.0, "HSE06-D3(BJ)": 7.9, "rev-vdW-DF2": 8.1, "RPBE": 7.9}, "spread_in_decades": 0.2}, {"celsius": 800, "log10_per_second": {"r²SCAN+rVV10": 8.7, "HSE06-D3(BJ)": 8.7, "rev-vdW-DF2": 8.8, "RPBE": 8.6}, "spread_in_decades": 0.1}, {"celsius": 1000, "log10_per_second": {"r²SCAN+rVV10": 9.3, "HSE06-D3(BJ)": 9.2, "rev-vdW-DF2": 9.3, "RPBE": 9.2}, "spread_in_decades": 0.1}]}]}, "notes": ["HSE06-D3(BJ)'s values, and those on a cluster that build on them, are less sure, since the program warned of the path's end (gap may close).", "ωB97M-V on a cluster gave no energy for the path's end. A closed shell or a doublet on the cluster can't stand for the slab's spin."], "states": {"about": "All of these are r²SCAN+rVV10's, unless a key names another method. An atom's number is its place in the cell, and a bonded neighbour is any atom within about 1.3 times the sum of the covalent radii, which at a saddle can be a mere contact. Energies count from the surface before the step, with any arriving gas far away. An imaginary wavenumber is from DFT's curvature along a direction that the optimiser's model gave, so its size is a lower limit. Stiff vibrations are the harmonic ones above 1300 cm⁻¹, of the atoms around the reacting bonds alone. Bader's charges are left out where their basins were doubtful, and on a slab with covalent bonds between like atoms, where their signs can mislead. Löwdin's are on another scale, and are too positive by the electrons that their orbitals miss, as their mean shows. Atoms' moments are Hirshfeld's. A slab's gap and edges are those of the whole thin slab at its k-points, surface states and underside included, so they aren't the material's own. Those points omit Γ, so they can overstate even the slab's gap, and serve only to compare states. Where a molecule has no bound empty level, its LUMO is a state of its box. The dipole is the whole cell's, and is positive where its positive end is on top.", "in_order": [{"state": "the surface before the step", "is": "a minimum", "bonded_neighbours_Å": {"Si11": "Si23 2.35, Si27 2.35, As12 2.45", "As12": "Si24 2.42, Si28 2.42, Si11 2.45"}, "loewdin_charges_e": {"Si11": 0.1, "As12": -0.12, "mean of all atoms": 0.04}, "moments_muB": {"cell": 1.0, "Si11": 0.59}, "gap_eV": {"r²SCAN+rVV10": 1.23, "HSE06-D3(BJ)": 1.54}, "band_edges_from_the_vacuum_eV": {"r²SCAN+rVV10": {"highest_filled": -5.07, "lowest_empty": -3.83}, "HSE06-D3(BJ)": {"highest_filled": -5.24, "lowest_empty": -3.69}}, "dipole_e_Å": 0.14}, {"state": "the arriving gas", "is": "a molecule of SiH₂Cl₂", "lengths_Å": {"Si159–Cl160": 2.04}, "stiff_vibrations_per_cm": [2268, 2280], "bonded_neighbours_Å": {"Si159": "H162 1.47, H163 1.47, Cl160 2.04, Cl161 2.04", "Cl160": "Si159 2.04"}, "loewdin_charges_e": {"Si159": 0.97, "Cl160": -0.24, "mean of all atoms": 0.07}, "homo_lumo_gap_eV": {"r²SCAN+rVV10": 7.38, "HSE06-D3(BJ)": 8.03}}, {"state": "the path's start", "is": "a minimum", "energy_eV": -0.31, "lengths_Å": {"Si159–As12": 3.68, "Cl160–Si11": 5.23, "Si159–Cl160": 2.04}, "stiff_vibrations_per_cm": [2248, 2269], "bonded_neighbours_Å": {"Si11": "Si23 2.34, Si27 2.34, As12 2.43", "As12": "Si28 2.41, Si24 2.41, Si11 2.43", "Si159": "H162 1.47, H163 1.48, Cl160 2.04, Cl161 2.05", "Cl160": "Si159 2.04"}, "loewdin_charges_e": {"Si11": 0.1, "As12": -0.12, "Si159": 0.93, "Cl160": -0.23, "mean of all atoms": 0.04}, "moments_muB": {"cell": 1.0, "Si11": 0.59}, "gap_eV": {"r²SCAN+rVV10": 1.23, "HSE06-D3(BJ)": 1.54}, "dipole_e_Å": 0.06}, {"state": "saddle 1", "is": "a saddle", "energy_eV": 0.35, "lengths_Å": {"Si159–As12": 2.58, "Cl160–Si11": 3.57, "Si159–Cl160": 2.18}, "angles_deg": {"Cl160–Si159–As12": 82, "Si159–Cl160–Si11": 94}, "imaginary_wavenumber_per_cm": 97, "stiff_vibrations_per_cm": [2196, 2222], "bonded_neighbours_Å": {"Si11": "Si23 2.35, Si27 2.35, As12 2.44", "As12": "Si28 2.40, Si24 2.41, Si11 2.44, Si159 2.58", "Si159": "H162 1.48, H163 1.48, Cl160 2.18, Cl161 2.18, As12 2.58", "Cl160": "Si159 2.18"}, "loewdin_charges_e": {"Si11": 0.12, "As12": 0.02, "Si159": 0.78, "Cl160": -0.33, "mean of all atoms": 0.04}, "moments_muB": {"cell": 1.0, "Si11": 0.59}, "gap_eV": {"r²SCAN+rVV10": 1.24, "HSE06-D3(BJ)": 1.57}, "dipole_e_Å": -0.27}, {"state": "intermediate 1", "is": "a minimum", "energy_eV": 0.2, "lengths_Å": {"Si159–As12": 2.39, "Cl160–Si11": 3.27, "Si159–Cl160": 2.29}}, {"state": "saddle 2", "is": "a saddle", "energy_eV": 0.21, "lengths_Å": {"Si159–As12": 2.37, "Cl160–Si11": 2.89, "Si159–Cl160": 2.44}, "angles_deg": {"Cl160–Si159–As12": 81, "Si159–Cl160–Si11": 90}, "imaginary_wavenumber_per_cm": 40, "stiff_vibrations_per_cm": [2248, 2287], "bonded_neighbours_Å": {"Si11": "Si23 2.35, Si27 2.37, As12 2.43", "As12": "Si159 2.37, Si28 2.38, Si24 2.41, Si11 2.43", "Si159": "H162 1.47, H163 1.47, Cl161 2.19, Cl160 2.44, As12 2.37", "Cl160": "Si159 2.44"}, "loewdin_charges_e": {"Si11": 0.15, "As12": 0.07, "Si159": 0.72, "Cl160": -0.4, "mean of all atoms": 0.04}, "moments_muB": {"cell": 1.0, "Si11": 0.52, "Cl160": 0.11}, "gap_eV": {"r²SCAN+rVV10": 1.11, "HSE06-D3(BJ)": 1.45}, "dipole_e_Å": -0.27}, {"state": "the path's end", "is": "a minimum", "energy_eV": -0.36, "lengths_Å": {"Si159–As12": 2.35, "Cl160–Si11": 2.09, "Si159–Cl160": 3.68}, "stiff_vibrations_per_cm": [2240, 2262], "bonded_neighbours_Å": {"Si11": "Cl160 2.09, Si23 2.33, Si27 2.33, As12 2.45", "As12": "Si159 2.35, Si28 2.43, Si11 2.45, Si24 2.45", "Si159": "H162 1.48, H163 1.48, Cl161 2.05, As12 2.35", "Cl160": "Si11 2.09"}, "loewdin_charges_e": {"Si11": 0.42, "As12": -0.04, "Si159": 0.72, "Cl160": -0.25, "mean of all atoms": 0.04}, "moments_muB": {"cell": 1.0}, "gap_eV": {"r²SCAN+rVV10": 0.16, "HSE06-D3(BJ)": 0.33}, "dipole_e_Å": 0.3}]}, "structures": {"about": "Positions in Å of the reacting groups and the atoms that hold them, with the vacuum along +z. The slab is periodic in its plane, so two bonded atoms may be printed a cell apart. The minima and saddles are r²SCAN+rVV10's.", "the path's start": "Si11 8.47 7.69 14.88; As12 10.89 7.69 15.18; Si23 7.80 5.75 13.75; Si24 11.39 5.80 13.75; Si27 7.80 9.63 13.75; Si28 11.39 9.57 13.76; Si159 13.35 7.01 17.82; Cl160 11.68 6.35 18.79; Cl161 13.31 9.05 17.65; H162 14.53 6.65 18.63; H163 13.39 6.40 16.47", "saddle 1": "Si11 8.41 7.69 14.92; As12 10.85 7.70 15.03; Si23 7.80 5.74 13.77; Si24 11.41 5.75 13.73; Si27 7.80 9.63 13.75; Si28 11.42 9.64 13.74; Si159 11.99 7.29 17.30; Cl160 10.12 6.25 17.72; Cl161 13.08 9.12 16.82; H162 12.23 7.50 18.74; H163 12.86 6.23 16.74", "saddle 2": "Si11 8.35 7.67 14.99; As12 10.78 7.72 14.91; Si23 7.79 5.74 13.78; Si24 11.41 5.71 13.73; Si27 7.79 9.61 13.76; Si28 11.43 9.68 13.71; Si159 11.40 7.71 17.20; Cl160 9.41 6.31 17.32; Cl161 13.14 8.99 16.83; H162 10.68 8.66 18.07; H163 12.14 6.55 17.72", "the path's end": "Si11 8.31 7.69 14.85; As12 10.76 7.71 14.85; Si23 7.80 5.72 13.73; Si24 11.43 5.64 13.72; Si27 7.79 9.66 13.73; Si28 11.41 9.74 13.69; Si159 11.30 8.02 17.11; Cl160 7.64 7.66 16.83; Cl161 13.18 8.82 17.20; H162 10.35 9.00 17.68; H163 11.27 6.73 17.84"}, "notes_on_the_results": {"doubts": ["Another proposed path, which might be lower, came to nothing in DFT. It reacted in another way first.", "One of the potential's lowest adsorbed complexes reacted as DFT relaxed it, by this step or another, so there may be a way with no barrier, or a deeper well before the saddle."]}, "run_times": ["relaxations with the learned potential PET-MAD and D3(BJ) (158 atoms): 39 s on 8 vCPUs (AMD EPYC).", "search for the step's paths with the learned potential PET-MAD and D3(BJ) (163 atoms): 4,444 s on 16 vCPUs (AMD EPYC).", "r²SCAN+rVV10 relaxation in our DFT code, with the learned potential PET-MAD choosing the steps, 2 runs (158 to 163 atoms): 467 to 503 s each on 16 vCPUs (AMD EPYC).", "r²SCAN+rVV10 single point in our DFT code, with a search for lower electronic states, 7 runs (158 to 163 atoms): 205 to 357 s each on 16 vCPUs (AMD EPYC, Intel Xeon).", "r²SCAN+rVV10 relaxation of a molecule in our DFT code, with the learned potential PET-MAD choosing the steps (5 atoms): 17 s on 8 vCPUs (AMD EPYC).", "r²SCAN+rVV10 single point of a molecule in our DFT code, with a search for lower electronic states (5 atoms): 21 s on 8 vCPUs (AMD EPYC).", "r²SCAN+rVV10 search for saddles and their ends in our DFT code, with the learned potential PET-MAD choosing the steps (163 atoms): 20,608 s on 16 vCPUs (AMD EPYC).", "rev-vdW-DF2 single point of a molecule in our DFT code, with a search for lower electronic states (5 atoms): 11 s on 8 vCPUs (AMD EPYC).", "RPBE single point of a molecule in our DFT code, with a search for lower electronic states (5 atoms): 7 s on 8 vCPUs (AMD EPYC).", "HSE06-D3(BJ) single point of a molecule in our DFT code, with a search for lower electronic states (5 atoms): 16 s on 8 vCPUs (AMD EPYC).", "rev-vdW-DF2 single point in our DFT code, with a search for lower electronic states (158 atoms): 167 s on 16 vCPUs (AMD EPYC).", "RPBE single point in our DFT code, with a search for lower electronic states (158 atoms): 132 s on 16 vCPUs (AMD EPYC).", "HSE06-D3(BJ) single point in our DFT code, with a search for lower electronic states (158 atoms): 25 s on one H200.", "rev-vdW-DF2 single points on 4 structures in our DFT code, with a search for lower electronic states (163 atoms): 839 s on 16 vCPUs (AMD EPYC).", "RPBE single points on 4 structures in our DFT code, with a search for lower electronic states (163 atoms): 541 s on 16 vCPUs (AMD EPYC).", "HSE06-D3(BJ) single points on 4 structures in our DFT code, with a search for lower electronic states (163 atoms): 86 s on one H200.", "r²SCAN+rVV10 force constants by finite differences in our DFT code, 5 runs (158 to 163 atoms): 1,217 to 3,041 s each on 16 vCPUs (AMD EPYC, Intel Xeon).", "r²SCAN+rVV10 force constants by finite differences in our DFT code (5 atoms): 58 s on 8 vCPUs (AMD EPYC).", "single points of a molecule or a capped cluster in HSE06-D3(BJ), ωB97M-V, r²SCAN+rVV10, in a triple-zeta basis, in our DFT code, 5 runs (5 to 26 atoms): 3 to 113 s each on 8 vCPUs (AMD EPYC)."]}